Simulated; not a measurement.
{"formula": "Cu2CdSiSe2S2", "space_group": "Fmm2", "property": "lattice thermal conductivity", "of": {"temperature_K": 600}, "method": {"name": "the phonons' Boltzmann equation with three-phonon, four-phonon and isotope scattering, and wave-like tunnelling between branches, on forces from r²SCAN", "program": "The DFT code, phono3py 4.13 and FourPhonon 1.3, with our own scripts for the force constants", "known_error": "In our test of r²SCAN near 300 K on 7 crystals with such strongly damped phonons, it was typically a factor of 1.4 from the measured value, and mostly too low."}, "notes": ["Se and S are ordered here on sites with like surroundings, over which a real sample may mix them at random. The conductivity is the ordered model's. Scattering by disorder is left out, so the disordered alloy's may be several times lower, above all where it mixes unlike masses.", "The conductivity is a mean over directions, for the perfect lattice as it is at 0 K, whether or not that survives to this temperature.", "The force constants were fitted to the forces in 178 randomly displaced supercells, with Born charges found by perturbation theory with r²SCAN.", "The strongest bonds set the cubic forces' share, which says little of a loosely held atom.", "The carriers' medians are weighted by the heat that each mode carries, and that of the free path needn't be the product of the other two. These medians follow whichever modes still carry the heat, so more scattering can raise them.", "Branches are counted from the lowest at each wavevector.", "The phonons' mesh has 980 wavevectors, and a listed mode's share of the heat is that of all its equivalent wavevectors together. The modes nearest Γ also stand for the longer waves that the mesh misses, so their shares, and those of the lowest frequencies, depend on the mesh. The four-phonon rates are sampled at random, so the lifetime and share of a mode that is scattered mostly that way can be far off.", "Tunnelling between branches is in the conductivity, and is left out of the shares of the heat and of the medians.", "The grains' walls are taken to scatter every phonon. The values by axis within one grain have the bulk crystal's tunnelling.", "Wavevectors q are in the reciprocal axes of the conventional cell.", "The remaining notes are on the crystal's structure and ground state.", "r²SCAN puts Cu's and Ag's filled d levels too high, so such a compound's gap is typically 0.6 to 1.1 eV too narrow, and can close."], "caution": "Some of these results are doubtful; see the notes after them.", "values": {"conductivity_W_per_m_K": 1.5, "conductivity_by_axis_W_per_m_K": {"a": 1.5, "b": 1.7, "c": 1.3}, "isotopically_pure_conductivity_W_per_m_K": 1.5, "conductivity_in_100_nm_grains_W_per_m_K": 1.0, "conductivity_by_axis_within_one_100_nm_grain_W_per_m_K": {"a": 1.1, "b": 1.1, "c": 0.84}, "frequency_below_which_heat_is_carried_in_100_nm_grains_cm-1": {"50%": 37, "90%": 77}, "percent_of_heat_by_the_lowest_three_branches_in_100_nm_grains": 80, "lattice_thermal_diffusivity_mm2_per_s": 0.78, "isochoric_heat_capacity_MJ_per_m3_K": 1.95, "heat_carriers": {"median_free_path_nm": 41, "median_speed_km_per_s": 2.1, "median_lifetime_ps": 14, "percent_of_heat_capacity_that_carries_half_the_heat": 0.28}, "frequency_below_which_heat_is_carried_cm-1": {"50%": 29, "90%": 64}, "percent_of_heat_by_frequency_cm-1": {"0 to 20": 30, "20 to 30": 22, "30 to 40": 18, "40 to 50": 13, "50 to 60": 4, "60 to 70": 4, "70 to 80": 2, "80 to 90": 2, "over 90": 4}, "percent_of_heat_by_branch": {"1": 33, "2": 35, "3": 20, "4": 2, "5": 3, "6": 4, "7 to 24": 5}, "modes_that_carry_the_most_heat": [{"branch": 2, "at": "q = (0, 1/7, 0)", "equivalent_wavevectors": 2, "frequency_cm-1": 18, "speed_km_per_s": 2.8, "lifetime_ps": 80, "percent_of_heat": 4.3}, {"branch": 3, "at": "q = (0, 0, 1/5)", "equivalent_wavevectors": 2, "frequency_cm-1": 27, "speed_km_per_s": 4.1, "lifetime_ps": 32, "percent_of_heat": 4.0}, {"branch": 3, "at": "q = (0, 1/7, 0)", "equivalent_wavevectors": 2, "frequency_cm-1": 29, "speed_km_per_s": 4.7, "lifetime_ps": 26, "percent_of_heat": 3.8}, {"branch": 2, "at": "q = (0, 1/7, 1/5)", "equivalent_wavevectors": 4, "frequency_cm-1": 19, "speed_km_per_s": 2.0, "lifetime_ps": 75, "percent_of_heat": 3.8}, {"branch": 1, "at": "q = (1/7, 1/7, 1/5)", "equivalent_wavevectors": 8, "frequency_cm-1": 20, "speed_km_per_s": 2.0, "lifetime_ps": 40, "percent_of_heat": 3.5}, {"branch": 3, "at": "q = (1/7, 0, 0)", "equivalent_wavevectors": 2, "frequency_cm-1": 29, "speed_km_per_s": 4.6, "lifetime_ps": 22, "percent_of_heat": 3.1}, {"branch": 1, "at": "q = (1/7, 0, 1/5)", "equivalent_wavevectors": 4, "frequency_cm-1": 17, "speed_km_per_s": 1.9, "lifetime_ps": 71, "percent_of_heat": 3.0}, {"branch": 1, "at": "q = (1/7, 0, 0)", "equivalent_wavevectors": 2, "frequency_cm-1": 11, "speed_km_per_s": 1.8, "lifetime_ps": 130, "percent_of_heat": 2.9}], "heat_capacity_weighted_anharmonic_linewidth_percent_of_frequency": 6.9, "that_linewidth_without_four_phonon_scattering_percent": 4.5, "cubic_forces_at_classical_thermal_displacements_percent_of_harmonic": 29, "four_phonon_percent_of_heat_carrying_phonons_scattering": 29, "tunnelling_percent_of_conductivity": 10}, "structure": {"cell": {"a": 7.89, "b": 7.926, "c": 10.578}, "sites": [["Cu", "8b", 0.25, 0.25, 0], ["Cd", "4a", 0, 0, 0.2286], ["Si", "4a", 0, 0, 0.7305], ["Se", "8c", 0, 0.2241, 0.8669], ["S", "8d", 0.2169, 0, 0.6061]], "relaxed_in": "r²SCAN", "starting_structure": "a calculated one from the Open Quantum Materials Database"}, "ground_state": {"method": "r²SCAN", "program": "dft", "energy_above_hull_meV_per_atom": 15, "magnetic_order": "none"}, "notes_on_the_results": {"notes": ["The conductivity would be 41% higher without four-phonon scattering, and unchanged in the relaxation-time approximation.", "Our own correction for the longest sound waves, which phono3py's mesh samples poorly, gives 18% of the conductivity.", "Tunnelling isn't calculated again for the mean values without four-phonon scattering, with one isotope of each element and in grains, but is held at 0.16 W/(m K).", "By the fitted force constants, the lowest optical mode at Γ is 51 cm⁻¹, with 41% of its kinetic energy on Cu, 32% on Cd and 18% on Se; and the lowest mode of the waves that double the cell, at the zone-boundary point q = (0, 1, 0), is 42 cm⁻¹, with 63% of its kinetic energy on Cu and 31% on Se.", "At 600 K its phonons are strongly damped. Heat then also shifts their frequencies, which is left out, and can change the value by a third or more.", "A separate calculation of its harmonic spectrum, by frozen waves, found no imaginary mode at its own wavevectors."]}, "run_times": {"this_property": ["Drawing of randomly displaced supercells: 1 s on 4 vCPUs (AMD EPYC).", "r²SCAN single point, 58 runs: from 11 s (40 atoms, 12 k-points) to 34 s (40 atoms, 9 k-points) on 16 vCPUs (AMD EPYC), summing to 16 min.", "r²SCAN single point, 124 runs: from 18 s (24 atoms, 12 k-points) to 54 s (40 atoms, 2×2×2 k-mesh) on 4 vCPUs (AMD EPYC), summing to 67 min.", "r²SCAN DFPT permittivity and Born charges with their ground state (8 atoms, 128 k-points, further k-points of its own for the field's response): 85 s on 16 vCPUs (AMD EPYC).", "phono3py and FourPhonon, phonon Boltzmann transport with three-phonon scattering and randomly sampled four-phonon processes, after a fit of force constants to given forces (8 atoms, 980 three-phonon q-points): 2.6 min on 16 vCPUs (Intel Xeon).", "Together these used 9.8 vCPU-hours."]}}